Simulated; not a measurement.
{"formula": "GdCuAs2", "space_group": "P4/nmm", "property": "Bader charges", "method": {"name": "r²SCAN, with Bader's analysis of the density", "program": "our DFT code", "known_error": "In our tests on over 100 crystals, our DFT code's and VASP's mean charges of an element differed by 0.01 e in the median, and by about 0.3 e at most, in perchlorates, where our DFT code's match a calculation with all the electrons."}, "notes": ["Sites are numbered by element in the order of the structure's list, and are given only where an element's atoms differ by 0.05 e or more.", "A Bader charge is not an oxidation state: in a salt it's usually smaller, and in an alloy it also counts how the atoms share the space.", "Our own script averages the atoms' charges, and gives any maximum of the density on a bond between two like atoms of a non-metal or metalloid to those atoms.", "Electrons between the atoms, as in an electride, count as an atom's unless the density has a maximum there.", "The remaining notes are on the crystal's structure and ground state.", "r²SCAN can choose the wrong magnetic order in a metal."], "values": {"mean_charges_e": {"Gd": 1.63, "Cu": 0.12, "As": -0.87}, "charges_of_unlike_sites_e": {"As1": -0.62, "As2": -1.12}, "mean_basin_volumes_Å3": {"Gd": 17.0, "Cu": 12.9, "As": 23.1}}, "structure": {"origin_choice": 2, "cell": {"a": 3.904, "c": 9.984}, "sites": [["Gd", "2c", 0.25, 0.25, 0.2632], ["Cu", "2a", 0.75, 0.25, 0], ["As", "2b", 0.75, 0.25, 0.5], ["As", "2c", 0.25, 0.25, 0.8455]], "relaxed_in": "r²SCAN", "starting_structure": "a calculated one from the Materials Project"}, "ground_state": {"method": "r²SCAN", "program": "our DFT code", "energy_above_hull_meV_per_atom": 0, "magnetic_order": "antiferromagnetic"}, "run_times": {"this_property": ["Our DFT code, r²SCAN single point with Bader charges (16 atoms, 324 k-points, spin-polarised): 37 s on 16 vCPUs (AMD EPYC)."]}}